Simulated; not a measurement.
{"formula": "SrRh2Al2", "space_group": "P4/nmm", "property": "Bader charges", "method": {"name": "r²SCAN, with Bader's analysis of the density", "program": "our DFT code", "known_error": "In our tests on over 100 crystals, our DFT code's and VASP's mean charges of an element differed by 0.01 e in the median, and by about 0.3 e at most, in perchlorates, where our DFT code's match a calculation with all the electrons."}, "notes": ["Sites are numbered by element in the order of the structure's list, and are given only where an element's atoms differ by 0.05 e or more.", "A Bader charge is not an oxidation state: in a salt it's usually smaller, and in an alloy it also counts how the atoms share the space.", "Our own script averages the atoms' charges, and gives any maximum of the density on a bond between two like atoms of a non-metal or metalloid to those atoms.", "Electrons between the atoms, as in an electride, count as an atom's unless the density has a maximum there."], "caution": "The crystal's structure or ground state is in some doubt; see the notes after the results.", "values": {"mean_charges_e": {"Sr": 1.38, "Rh": -2.28, "Al": 1.6}, "charges_of_unlike_sites_e": {"Rh1": -1.88, "Rh2": -2.69}, "mean_basin_volumes_Å3": {"Sr": 17.6, "Rh": 29.7, "Al": 9.0}}, "structure": {"origin_choice": 2, "cell": {"a": 4.349, "c": 10.062}, "sites": [["Sr", "2c", 0.25, 0.25, 0.2391], ["Rh", "2a", 0.75, 0.25, 0], ["Rh", "2c", 0.25, 0.25, 0.624], ["Al", "2b", 0.75, 0.25, 0.5], ["Al", "2c", 0.25, 0.25, 0.8843]], "relaxed_in": "r²SCAN", "starting_structure": "a calculated one from the Open Quantum Materials Database"}, "ground_state": {"method": "r²SCAN", "program": "our DFT code", "energy_above_hull_meV_per_atom": 146, "magnetic_order": "none"}, "notes_on_the_results": {"notes": ["The remaining notes are on the crystal's structure and ground state.", "Another structure of this formula, one built by analogy with a form of SrRh₂Ga₂, in space group Fddd, lies 22 meV per atom below the crystal."]}, "run_times": {"this_property": ["Our DFT code, r²SCAN single point with Bader charges (10 atoms, 486 k-points): 60 s on 4 vCPUs (Intel Xeon)."]}}